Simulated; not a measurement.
{"formula": "Mg5Au2Ga5", "space_group": "C2/m", "property": "relaxed structure and formation energy", "method": {"name": "r²SCAN", "program": "our DFT code", "known_error": "On alloys and other crystals with few anions or none in our tests, it missed measured formation enthalpies by 0.05 eV per atom and volumes by 1.5% on average. Its competing phases and elements may have used any of our builds. Put on one zero, their energies agreed within 0.13 meV per atom in nine of ten, but about one magnetic run in fifty ended in another state."}, "notes": ["A learned potential took the relaxation's first steps, and DFT finished it. No distortion of lower symmetry was looked for, except any that an order of spins or orbitals brings, so the crystal may be unstable against one.", "The values with spin–orbit coupling rest on a further run, with no atom moved. All the others leave it out. In our tests on six compounds, our DFT code and VASP differed by 0.01 eV per atom on average in the coupling's effect on the formation energy.", "The hull is built from a list of measured and predicted phases of these elements, in the same method. Most of those were relaxed by a learned potential and then loosely by DFT, which in a few left the potential's cell as it was.", "In our tests the cohesive energies of 22 transition metals missed by 0.4 eV per atom on average, and a compound carries its elements' errors in proportion.", "The states at the Fermi level are averaged over about 0.1 eV.", "A label such as Mg1 counts that element's sites, in the structure's order.", "The formation energy is relative to hcp Mg, fcc Au and α-Ga.", "Our list of phases has no other structure of this formula, so none was compared."], "values": {"formation_energy_eV_per_atom": -0.254, "energy_above_hull_meV_per_atom": 60, "cohesive_energy_eV_per_atom": 2.72, "band_gap_eV": 0.0, "states_at_fermi_level_per_eV_per_atom": 0.29, "unenhanced_sommerfeld_coefficient_mJ_per_K2_per_mol_of_atoms": 0.68, "density_g_per_cm3": 6.33, "volume_Å3_per_atom": 18.9, "magnetic_order": "none", "formation_energy_with_spin_orbit_eV_per_atom": -0.265, "band_gap_with_spin_orbit_eV": 0.0, "states_at_fermi_level_with_spin_orbit_per_eV_per_atom": 0.29, "dimensions_of_bonding": 3, "is_polar": false, "nearest_neighbours_Å": {"Ga–Ga": 2.5, "Au–Ga": 2.55, "Mg–Ga": 2.81, "Mg–Au": 2.84}, "neighbours": {"Mg1": "4 Au at 2.89 Å, 6 Ga (2 at 3.06 and 4 at 3.07 Å) and 2 Mg at 3.16 Å", "Mg2": "7 Ga at 2.90 to 3.06 Å, 3 Au (1 at 2.91 and 2 at 2.99 Å) and 3 Mg (1 at 3.12, 1 at 3.16 and 1 at 3.48 Å)", "Mg3": "7 Ga at 2.81 to 3.31 Å, 1 Au at 2.84 Å and 4 Mg (1 at 3.12, 2 at 3.32 and 1 at 3.48 Å)", "Au": "4 Ga (2 at 2.55, 1 at 2.60 and 1 at 3.17 Å) and 6 Mg at 2.84 to 2.99 Å", "Ga1": "4 Ga (2 at 2.50 and 2 at 2.86 Å, the nearest two 180° apart) and 8 Mg (4 at 3.06 and 4 at 3.31 Å) [cuboctahedron]", "Ga2": "1 Ga at 2.50 Å, 2 Au at 2.55 Å and 6 Mg at 2.90 to 3.06 Å", "Ga3": "2 Au at 2.60 and 3.17 Å, 7 Mg at 2.81 to 3.07 Å and 1 Ga at 2.86 Å"}, "shortest_distances_of_other_pairs_Å": {"Au–Au": 3.83}, "lowest_mixture_of_other_formulas": [{"formula": "MgGa2", "space_group": "P6_3/mmc", "share_of_atoms": 0.536, "formation_energy_eV_per_atom": -0.149, "structure_is_from": "the Materials Project"}, {"formula": "Mg5Au3", "space_group": "I4/mcm", "share_of_atoms": 0.286, "formation_energy_eV_per_atom": -0.542, "structure_is_from": "Alexandria"}, {"formula": "MgAuGa", "space_group": "P-62m", "share_of_atoms": 0.179, "formation_energy_eV_per_atom": -0.447, "structure_is_from": "the Materials Project"}], "energy_above_that_mixture_meV_per_atom": 60}, "structure": {"cell": {"a": 14.187, "b": 4.335, "c": 9.655, "beta": 130.21}, "sites": [["Mg", "2a", 0, 0, 0], ["Mg", "4i", 0.1009, 0, 0.4024], ["Mg", "4i", 0.1847, 0, 0.83], ["Au", "4i", 0.3478, 0, 0.7544], ["Ga", "2d", 0, 0.5, 0.5], ["Ga", "4i", 0.2742, 0, 0.337], ["Ga", "4i", 0.4336, 0, 0.1499]], "relaxed_in": "r²SCAN", "before_relaxation": {"source": "a calculated one from the Alexandria database", "space_group": "C2/m", "cell": {"a": 14.457, "b": 4.4, "c": 9.486, "beta": 129.53}, "sites": [["Mg", "2a", 0, 0, 0], ["Mg", "4i", 0.1061, 0, 0.4094], ["Mg", "4i", 0.1816, 0, 0.8351], ["Au", "4i", 0.3483, 0, 0.7557], ["Ga", "2d", 0, 0.5, 0.5], ["Ga", "4i", 0.2709, 0, 0.3163], ["Ga", "4i", 0.4351, 0, 0.1493]]}}, "notes_on_the_results": {"notes": ["No moments survive from a start with parallel spins."]}, "run_times": {"relaxation_and_ground_state": ["The learned potential PET-MAD, first guess at the structure, which DFT may not use (12 atoms): 24 s on 4 vCPUs (AMD EPYC).", "Our DFT code, r²SCAN single point, 2 runs (12 atoms): 19 s (160 k-points, light settings) and 22 s (48 k-points, spin-polarised) on 4 vCPUs (Intel Xeon).", "Our DFT code, r²SCAN single point, 2 runs (12 atoms): 13 s (375 k-points) and 14 s (160 k-points, spin-polarised, light settings) on 16 vCPUs (Intel Xeon).", "Our DFT code, r²SCAN relaxation, 2 runs (12 atoms): 20 s (375 k-points, 5 steps) and 22 s (200 k-points, 8 steps) on 16 vCPUs (Intel Xeon).", "Our DFT code, r²SCAN single point with band energies (12 atoms, 192 k-points, bands at 309 k-points): 29 s on 16 vCPUs (Intel Xeon).", "Our DFT code, r²SCAN single point with density of states (12 atoms, 81 k-points, 648-point k-mesh for the density of states): 10 s on 16 vCPUs (Intel Xeon).", "Our DFT code, r²SCAN+SOC single point with density of states (12 atoms, 81 k-points, 648-point k-mesh for the density of states): 63 s on 16 vCPUs (Intel Xeon).", "Together these used 50 vCPU-minutes."]}}